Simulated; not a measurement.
{"property": "XPS core-level shifts at a defect", "host": "monoclinic HfO₂", "formula": "HfO2", "space_group": "P2_1/c", "defect": "Sr on a site of Hf next to Zr on a site of Hf", "symbol": "Sr_Hf–Zr_Hf(-2)", "charge": -2, "series": ["Core-level shifts of Sr in monoclinic HfO₂", "Core-level shifts of Zr in monoclinic HfO₂", "Core-level shifts of the host's atoms around a guest on a site of Hf next to Zr on a site of Hf in monoclinic HfO₂"], "method": "Every value is calculated by DFT, and not measured, in the plane-wave PAW program VASP 6.6.1. The cell has 144 sites, on a lattice from r²SCAN in our DFT code, with one mean-value k-point, a cutoff of 410 eV and the PAW files Hf_sv_GW, O, Sr_sv and Zr_sv. The start is the lowest state of this charge in an earlier search of many sites, shapes and spins, in r²SCAN and HSE06. Its relaxation is in the meta-GGA r²SCAN, as a closed shell. That state's bonds, charges and core levels are used to choose at most three atoms, within 5.5 Å of the defect. On that structure, r²SCAN, the screened hybrid HSE06 and the GGA PBEsol give each one's binding energy as the difference of two total energies (ΔSCF), without and with a whole core hole. Its electron leaves the cell, the valence electrons relax, and the atoms and the other core electrons are held. The hole has no spin, and there is no spin–orbit coupling. Such an energy holds a constant of the PAW file, so only its shift is given, from a reference in the same supercell. Our own code aligns each cell with the perfect one by its far atoms' core levels, and takes out the potential of a charged defect's images, as Kumagai and Oba's point charges (Phys. Rev. B 89, 195205) in the crystal's calculated static permittivity. Bader charges are from critic2, with the smooth valence density summed in the whole density's basins, so they can differ from all-electron ones. The warm-ups start from neutral atoms' density, which in a charged cell draws a harmless warning from VASP's mixer (BRMIX).", "definitions": "A positive shift is to a higher binding energy. It's that between two peaks of one sample, with one Fermi level, in the limit of few defects. A defect that moves the Fermi level also moves all the peaks together, which isn't counted. A charged defect's own potential is counted, with no screening by free carriers or by a nearby defect of the other sign. The initial-state part is from the Kohn–Sham core level in the ground state, and the screening part is the rest, which is negative where the electrons screen the hole better than at the reference. The final state is the one that an SCF with a closed shell reached, and there are no satellites, widths or intensities. Few atoms lie beside a dilute defect, so a shift doesn't show that its peak could be seen. A small v is a vacancy.", "lab_check": "This method missed its lab check, whose mark was a mean miss of 25%. On 36 shifts of a host's atom with one or two known bonds changed, r²SCAN's mean miss was 0.63 eV, or 56% of the measured shifts' mean size (59% in HSE06 and 52% in PBEsol). Of the 34 that were measured at 0.3 eV or more, it gave 33 the right sign and 1 almost no shift, but it gave the smaller shift of Si–H in silicon the wrong sign. All are lines of O, C, Si, Ge or As, so no metal's line was checked, and none was measured at a lone defect in a bulk crystal. They are of the same bond at a surface, at an interface or in a film, where its strain, screening and charge differ. Our shift was too large in 13 of the 14 where our defect was charged (mostly O–H), and too small in 15 of the 22 where it was neutral. On 6 shifts between two forms of a guest, mostly in heavily doped or implanted samples, r²SCAN's mean miss was 2.55 eV (89%), with every sign right. Most of that miss is from two shifts in SiO₂ between forms of opposite charge, which it made about 2.5 times too large.", "known_error": "In our tests in r²SCAN, a cell about twice as large moved 35 shifts at 16 charged defects by a mean 0.02 eV (1.5% of their mean size) and at most 0.08, and 12 shifts at 6 neutral ones by a mean 0.04 eV (6%) and at most 0.15, at a deep defect in silicon. A cutoff of 600 eV with harder PAW files for the light elements moved 20 shifts by a mean 0.01 eV (0.7%). Like atoms' core levels in the perfect cells differ by up to 0.04 eV, and mostly by under 0.01, so a shift of under 0.1 eV means little. Searching 61 defects again, with three times the random moves, found a lower state at 7 of their 183 stable charges (4%).", "lines": [{"line": "Sr 3d", "atom": "Sr1", "which": "the defect's own Sr", "neighbours_in_r²SCAN": "7 O at 2.27 to 2.46 Å", "Bader_charge_in_r²SCAN_e": 1.57, "against": "the line of Sr_Hf(-2) in the same crystal", "shift_eV": {"r²SCAN": 0.04, "HSE06": 0.04, "PBEsol": 0.03}, "agreement_between_methods": "The three methods agree that it's within 0.1 eV of zero. They span 0.01 eV.", "parts_in_r²SCAN_eV": {"initial_state": 0.04, "screening": 0.0}, "alignment_and_images_included_in_r²SCAN_eV": 0.03, "reference_sites_in_r²SCAN": [{"neighbours": "7 O at 2.27 to 2.46 Å", "Bader_charge_e": 1.57}]}, {"line": "Zr 3d", "atom": "Zr2", "which": "the defect's own Zr", "neighbours_in_r²SCAN": "7 O at 1.94 to 2.29 Å", "Bader_charge_in_r²SCAN_e": 2.63, "against": "the line of Zr_Hf(0) in the same crystal", "shift_eV": {"r²SCAN": -0.62, "HSE06": -0.65, "PBEsol": -0.61}, "agreement_between_methods": "The three methods agree on the sign. They span 0.04 eV, or 6% of their mean size.", "parts_in_r²SCAN_eV": {"initial_state": -0.64, "screening": 0.02}, "alignment_and_images_included_in_r²SCAN_eV": -0.41, "reference_sites_in_r²SCAN": [{"neighbours": "7 O at 2.05 to 2.26 Å", "Bader_charge_e": 2.66}]}, {"line": "O 1s", "atom": "O3", "which": "the O whose bonds the defect changes most, or one of several such, which is on or near a site of its own, 1.9 Å from the nearest part of the defect", "neighbours_in_r²SCAN": "1 Zr at 1.94 Å, 1 Hf at 2.04 Å and 1 Sr at 2.29 Å", "Bader_charge_in_r²SCAN_e": -1.28, "against": "the line of O on the same kind of site in the perfect crystal", "shift_eV": {"r²SCAN": -1.01, "HSE06": -1.04, "PBEsol": -0.97}, "shift_from_the_mean_line_of_all_its_sites_eV": {"r²SCAN": -1.25, "HSE06": -1.3, "PBEsol": -1.21}, "agreement_between_methods": "The three methods agree on the sign. They span 0.07 eV, or 7% of their mean size.", "parts_in_r²SCAN_eV": {"initial_state": -0.97, "screening": -0.04}, "alignment_and_images_included_in_r²SCAN_eV": -0.39, "reference_sites_in_r²SCAN": [{"share": 0.5, "neighbours": "4 Hf at 2.14 to 2.25 Å", "Bader_charge_e": -1.35, "shift_from_the_mean_eV": 0.24}, {"is_this_atom's": true, "share": 0.5, "neighbours": "3 Hf at 2.04 to 2.14 Å", "Bader_charge_e": -1.29, "shift_from_the_mean_eV": -0.24}]}], "structure_in_r²SCAN": {"shape": "One Sr lies on a 7-fold site of Hf, with 7 O at 2.27 to 2.46 Å. One Zr lies on a 7-fold site of Hf, with 7 O at 1.94 to 2.29 Å. Those two atoms are 3.97 Å apart.", "largest_force_eV_per_Å": 0.03, "triplet_above_the_closed_shell_at_this_structure_and_k_point_eV": 4.68, "nearest_and_most_shifted_atoms": {"columns": "atom, x, y and z (Å from the defect's middle), Bader charge (e), and initial-state shift (eV; Hf 4f, O 1s, Sr 3d and Zr 3d) from its own site in the perfect crystal, or for one of the defect's own atoms from its reference", "rows": ["Sr1 -1.446 -1.344 0.209 +1.57 +0.04", "Zr2 1.446 1.344 -0.209 +2.63 -0.64", "O3 -0.266 0.479 -0.515 -1.28 -0.97", "O4 0.315 2.927 0.499 -1.30 -0.38", "O5 2.125 -0.139 1.246 -1.36 -0.37", "O6 0.753 1.999 -2.179 -1.30 -0.45", "O7 3.059 2.470 -1.191 -1.36 -0.33", "O8 2.538 -0.244 -1.396 -1.36 -0.30", "O9 0.534 -2.391 0.602 -1.29 -0.95", "O10 2.605 2.393 1.461 -1.36 -0.34", "O11 -2.237 -2.896 -1.338 -1.34 -0.78", "O12 -0.647 -0.588 2.363 -1.29 -0.86", "O13 -2.693 -2.961 1.510 -1.33 -0.66", "O14 -3.174 -0.044 1.351 -1.35 -0.85", "O15 -2.691 -0.124 -1.526 -1.35 -0.82", "Hf16 -1.008 0.916 -2.368 +2.63 -0.52", "O17 2.762 -2.830 1.473 -1.35 -0.68"]}, "references": {"Sr_Hf(-2)": "One Sr lies on a 7-fold site of Hf, with 7 O at 2.27 to 2.46 Å.", "Zr_Hf(0)": "One Zr lies on a 7-fold site of Hf, with 7 O at 2.05 to 2.26 Å."}, "primitive_cell_Å": ["5.1136 0.0000 -0.0068", "0.0000 5.1816 0.0000", "-0.8647 0.0000 5.2237"], "supercell_matrix": [[-1, 2, -1], [1, 2, 1], [2, -1, -1]], "nearest_image_Å": 12.4}, "run_times": ["r²SCAN relaxation in VASP, with core levels and a triplet's single point, 3 runs (144 atoms): 491 to 1,126 s each on 16 vCPUs (AMD EPYC, Intel Xeon).", "r²SCAN relaxation of the perfect cell in VASP, with core levels and Bader charges (144 atoms): 341 s on 16 vCPUs (AMD EPYC).", "r²SCAN single point in VASP, and its Bader charges in critic2, 4 runs (144 atoms): 193 to 277 s each on 16 vCPUs (AMD EPYC, Intel Xeon).", "r²SCAN single points without a core hole and with each, in VASP, from a semilocal warm-up, 4 runs (144 atoms): 433 to 891 s each on 16 vCPUs (AMD EPYC, Intel Xeon).", "HSE06 single point without a core hole, in VASP, from a semilocal warm-up, 4 runs (144 atoms): 1,096 to 2,156 s each on 16 vCPUs (AMD EPYC, Intel Xeon).", "HSE06 single point with a core hole, in VASP, from a semilocal warm-up, 7 runs (144 atoms): 1,254 to 1,943 s each on 16 vCPUs (AMD EPYC, Intel Xeon).", "PBEsol single points without a core hole and with each, in VASP, from a semilocal warm-up, 4 runs (144 atoms): 265 to 549 s each on 16 vCPUs (AMD EPYC, Intel Xeon).", "PBEsol single point without a core hole, in VASP, from a semilocal warm-up (144 atoms): 222 s on 16 vCPUs (AMD EPYC)."]}